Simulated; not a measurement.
{"title": "On NiF₂(110), one Ni atom takes 2 HCOO in exchange for the surface's halide", "sort": "ligand exchange", "process": "A model of a step in thermal atomic layer etching. Materials and reagents are varied systematically, so this pair needn't be a known or workable etch.", "surface": "NiF₂(110). The reacting atom is one of the top Ni atoms, chosen for its low coordination. It starts with 5 F as neighbours, of which no F is terminal.", "notation": "Each energy is that of its equation's right side less the left, so it's negative where energy is released. What isn't in square brackets is a gas.", "series": [{"series": "On fluorides and fluorinated surfaces, a metal atom takes 2 HCOO in exchange for the surface's halide", "what_changes": "the surface", "here": "NiF₂(110)"}, {"series": "On the (110) face of a rutile difluoride, a metal atom takes 2 HCOO in exchange for the surface's halide", "what_changes": "the compound", "here": "NiF₂"}, {"series": "On NiF₂(110), one Ni atom takes 2 of an anionic ligand in exchange for the surface's halide", "what_changes": "the ligand", "here": "HCOO"}, {"series": "On NiF₂(110), one Ni atom takes one HCOO after another", "what_changes": "their number", "here": 2}, {"series": "On fluorides and fluorinated surfaces, a metal atom takes as many HCOO as its valence", "what_changes": "the surface", "here": "NiF₂(110)"}], "method": {"slab": "The slab was cut from the crystal, at r²SCAN+rVV10's lattice, as a stoichiometric and nonpolar one whose ending the learned potential PET-MAD chose. Both its sides were relaxed in r²SCAN+rVV10 before its lowest atoms were held. Its ions start in high spin, in an antiferromagnetic order. The searches for lower electronic states keep that order, and no Hubbard U is used. For this record DFT relaxed all but the 30 held atoms of the slab's 108 (Ni₃₆F₇₂), in a periodic cell of 11.26 by 11.26 Å at 109° (1.20 nm²) that is 30 Å high.", "dft": "Plane-wave PAW DFT in our DFT code, with a cutoff of 570 eV (around which the plane waves fade out), the Γ point alone, Gaussian smearing of 0.02 eV and a dipole correction. Each gas is one molecule in a box, at the same cutoff. Structures were converged on r²SCAN+rVV10's own forces, to 0.03 eV/Å unless a doubt says otherwise, by our optimiser, in which a learned potential only chooses the next point. Each energy is then a single point with a search for lower electronic states, magnetic ones included. The values in HSE06-D3(BJ), rev-vdW-DF2, RPBE and ωB97M-V are such single points on r²SCAN+rVV10's structures, and not those methods' own minima or saddles. RPBE has no dispersion term, so can put a state that dispersion binds, as it does a large adsorbed molecule, far too high.", "search": "Each changed surface was searched with the potential PET-MAD-S 1.6, learned from r²SCAN without spin, with D3(BJ) added, in 144 to 528 relaxations from random starts, short hot dynamics, ligands placed anew and hops of anions. That potential was shown Mg in place of Ni, and Zn for the reacting atom. The lowest forms were then annealed and ranked again by a second learned potential, for further starts. Only forms in which every ligand is whole and bonded to the reacting atom, and no other metal atom has moved by over 1.6 Å, were counted. Those counts include a deeper search, from new starts and with more moves of anions, for the surface with 2 HCOO on its Ni atom and 2 F fewer and the surface without its Ni atom and 2 F. The vacancy was also searched without the limit on moves. More starts were then made from these states' forms and their relatives' (with other ligands, or more or fewer, on this slab or a like one), and most were first relaxed and ranked with a second learned potential. Such a start led DFT to the given form of [the surface without its Ni atom and 2 F]. This record's counts and times leave out that ranking, and the starts that weren't kept. Molecules' shapes and spins were searched with the learned potential OrbMol-v2. DFT relaxed the lowest one or few of each, and its own lowest is given. A lower form may exist.", "crystal": "The bulk crystal is NiF₂ in the space group P4_2/mnm, relaxed in r²SCAN+rVV10, with a 5×5×7 mesh of k-points. It starts as an antiferromagnet, and its largest moment in μB ends at 1.8 in HSE06-D3(BJ), 1.6 in RPBE, 1.6 in rev-vdW-DF2, 1.7 in r²SCAN+rVV10 and 1.8 in ωB97M-V."}, "known_errors": ["This sort missed our check against the temperatures at which chlorosilanes and TiCl₄ begin to etch fluoride powders, which tests only an order. Over 17 cases, the energy of an atom's whole removal from one flat face in r²SCAN+rVV10 put 28 of 38 like pairs (74%) in the measured order, where the mark was 75% and chance gives 50%. Those cases rest on seven slabs, and no other ligand or sort of surface was tested.", "A search with twice the effort and another seed led DFT to a form of one of the changed surfaces over 0.1 eV lower in 11 of 46 repeated cases (by up to 1.33 eV). Those repeats were made without any deeper search. On halides, slabs with 1.5 to 2.1 times the atoms changed 12 cases' energies by 0.076 eV on average (2.1% of their mean size), and by at most 0.22. VASP, on the same structures and where it found the same total moments, changed 26 cases' energies by 0.035 eV on average (1.3% of their mean size), and by at most 0.18. A finer k-mesh changed 24 cases' energies by 0.007 eV on average (0.2% of their mean size), and by at most 0.08.", "With two or more ligands on the atom, one search alone can miss a far lower form. ", "Molecules and crystals passed our check of the changes between like cases, against measured or tabulated enthalpies, which include the vibrations that these energies lack. r²SCAN+rVV10's mean errors, with their shares of the enthalpies' mean size, were 0.17 eV (5%) for 19 sublimations of halides, 0.10 eV (9%) for 13 gaseous dimers and adducts, 0.31 eV (33%) for 9 gas reactions that each exchange two to four F for Cl (half of it from InF₃ alone) and 0.33 eV (35%) for 4 reactions that form gaseous acetylacetonates. In the first two groups its values mostly lie above the enthalpies. On r²SCAN+rVV10's structures the four shares were 4, 8, 50 and 52% in HSE06-D3(BJ); 11, 10, 39 and 46% in rev-vdW-DF2; 43, 42, 41 and 53% in RPBE; 4, 5, 35 and 24% in ωB97M-V.", "Energies are electronic ones, extrapolated to no smearing, with no zero-point, thermal or entropy terms and no spin–orbit coupling. They hold for this slab and coverage, and the slab's size wasn't varied for this case.", "These are differences between minima. No barrier was calculated, nor any decomposition of the ligands, and each gas is the one written molecule, though some would condense or form larger ones."], "values": [{"quantity": "energy to take up the last ligand from its acid", "definition": "[the surface with 1 HCOO on its Ni atom and 1 F fewer] + HCOOH → [the surface with 2 HCOO on its Ni atom and 2 F fewer] + HF", "eV": {"r²SCAN+rVV10": -0.39, "HSE06-D3(BJ)": -0.25, "rev-vdW-DF2": -0.36, "RPBE": 0.25, "ωB97M-V": -0.35}, "agreement": "The 4 methods with dispersion agree on the sign, and span 0.14 eV, or 36% of r²SCAN+rVV10's value. RPBE, without dispersion, has the opposite sign to r²SCAN+rVV10."}, {"quantity": "energy for the atom to leave with its ligands", "definition": "[the surface with 2 HCOO on its Ni atom and 2 F fewer] → [the surface without its Ni atom and 2 F] + Ni(HCOO)₂", "eV": {"r²SCAN+rVV10": 5.87, "HSE06-D3(BJ)": 5.22, "rev-vdW-DF2": 4.58, "RPBE": 2.31, "ωB97M-V": 5.86}, "agreement": "The 4 methods with dispersion agree on the sign, and span 1.29 eV, or 22% of r²SCAN+rVV10's value. RPBE, without dispersion, has the same sign as r²SCAN+rVV10."}, {"quantity": "energy for the atom to leave as its plain halide", "definition": "[the starting surface] → [the surface without its Ni atom and 2 F] + NiF₂", "eV": {"r²SCAN+rVV10": 5.49, "HSE06-D3(BJ)": 5.05, "rev-vdW-DF2": 3.97, "RPBE": 2.62, "ωB97M-V": 5.47}, "agreement": "The 4 methods with dispersion agree on the sign, and span 1.52 eV, or 28% of r²SCAN+rVV10's value. RPBE, without dispersion, has the same sign as r²SCAN+rVV10."}, {"quantity": "energy of the whole removal from this site", "definition": "[the starting surface] + 2 HCOOH → [the surface without its Ni atom and 2 F] + Ni(HCOO)₂ + 2 HF", "eV": {"r²SCAN+rVV10": 4.7, "HSE06-D3(BJ)": 4.3, "rev-vdW-DF2": 3.52, "RPBE": 2.34, "ωB97M-V": 4.71}, "agreement": "The 4 methods with dispersion agree on the sign, and span 1.19 eV, or 25% of r²SCAN+rVV10's value. RPBE, without dispersion, has the same sign as r²SCAN+rVV10."}, {"quantity": "energy of the vacancy's healing", "definition": "[the surface without its Ni atom and 2 F] → [the surface without its Ni atom and 2 F, with its other metal atoms free to change sites]", "eV": {"HSE06-D3(BJ)": -0.96, "rev-vdW-DF2": -0.67, "RPBE": -0.61, "ωB97M-V": -1.03}}, {"quantity": "energy of the whole removal from the bulk crystal", "definition": "[one Ni atom's share of the bulk crystal] + 2 HCOOH → Ni(HCOO)₂ + 2 HF", "eV": {"r²SCAN+rVV10": 2.73, "HSE06-D3(BJ)": 2.48, "rev-vdW-DF2": 2.0, "RPBE": 1.25, "ωB97M-V": 2.72}, "agreement": "The 4 methods with dispersion agree on the sign, and span 0.73 eV, or 27% of r²SCAN+rVV10's value. RPBE, without dispersion, has the same sign as r²SCAN+rVV10."}], "notes": ["With 2 HCOO, a form with a ligand on a neighbouring atom may lie lower.", "For Ni(HCOO)₂, a form whose total moment is 2 μB smaller lies only 0.02 eV higher in r²SCAN+rVV10. The other methods didn't calculate it.", "The energies of leaving and removal are to the vacancy at the atom's own site. Adding the energy of healing gives them once its neighbours have moved.", "HSE06-D3(BJ)'s values are less sure, since the program warned of the surface without its Ni atom and 2 F (dispersion reference change)."], "states": {"about": "All of these are r²SCAN+rVV10's, unless a key names another method. An atom's number is its place in the cell, and a bonded neighbour is any atom within about 1.3 times the sum of the covalent radii. Atoms' moments are Hirshfeld's. A slab's gap and edges are those of the whole thin slab at its k-points, surface states and underside included, so they aren't the material's own. Where a molecule has no bound empty level, its LUMO is a state of its box. The dipole is the whole cell's, and is positive where its positive end is on top. Numbers differ from state to state. Positions are those of the reacting atom, its ligands and their bonded neighbours, or of the atoms around a vacancy, with the vacuum along +z.", "each": [{"state": "the starting surface", "formula": "Ni₃₆F₇₂", "bonded_neighbours_Å": {"Ni36": "F79 1.94, F92 1.97, F89 1.97, F96 1.97, F82 1.97"}, "bonds_that_tie_it_to_the_surface_Å": {"Ni36": [1.94, 1.97, 1.97, 1.97, 1.97]}, "bader_charges_e": {"Ni36": 1.47}, "moments_muB": {"cell": 0.0, "Ni36": 1.75, "sizes on the other Ni": "1.72 to 1.75"}, "gap_eV": {"r²SCAN+rVV10": 1.68, "HSE06-D3(BJ)": 4.32}, "band_edges_from_the_vacuum_eV": {"r²SCAN+rVV10": {"highest_filled": -7.09, "lowest_empty": -5.41}, "HSE06-D3(BJ)": {"highest_filled": -8.61, "lowest_empty": -4.3}}, "dipole_e_Å": 0.01, "positions_Å": "Ni36 -0.57 4.46 13.76; F79 -0.59 4.43 11.82; F82 -2.53 4.34 13.92; F89 1.39 4.58 13.86; F92 -1.09 6.36 13.86; F96 -0.04 2.57 13.92"}, {"state": "the surface with 1 HCOO on its Ni atom and 1 F fewer", "formula": "Ni₃₆CHO₂F₇₁", "other_starts_relaxed_by_dft_lie_higher_by_eV": [0.55], "bonded_neighbours_Å": {"Ni36": "O110 1.99, F79 2.01, F92 2.02, F89 2.02, F82 2.03, F96 2.03"}, "bonds_that_tie_it_to_the_surface_Å": {"Ni36": [2.01, 2.02, 2.02, 2.03, 2.03]}, "ligands'_bonds_to_metal_atoms_Å": ["HCOO: O108–Ni25 2.06, O108–Ni27 2.06, O110–Ni36 1.99"], "rise_from_its_starting_place_Å": 0.07, "bader_charges_e": {"Ni36": 1.46, "O108": -1.26, "O110": -1.21, "sum over the ligands": -0.67}, "moments_muB": {"cell": 0.0, "Ni36": 1.73, "sizes on the other Ni": "1.72 to 1.75"}, "gap_eV": {"r²SCAN+rVV10": 1.63, "HSE06-D3(BJ)": 4.31}, "dipole_e_Å": 0.31}, {"state": "the surface with 2 HCOO on its Ni atom and 2 F fewer", "formula": "Ni₃₆C₂H₂O₄F₇₀", "other_starts_relaxed_by_dft_lie_higher_by_eV": [0.69, 0.8], "bonded_neighbours_Å": {"Ni36": "O113 1.99, O107 2.10, F79 2.01, F89 2.01, F92 2.01, F82 2.02"}, "bonds_that_tie_it_to_the_surface_Å": {"Ni36": [2.01, 2.01, 2.01, 2.02]}, "ligands'_bonds_to_metal_atoms_Å": ["HCOO: O107–Ni19 2.08, O107–Ni35 2.10, O107–Ni36 2.10, O109–Ni35 2.06", "HCOO: O111–Ni25 2.07, O111–Ni27 2.06, O113–Ni36 1.99"], "rise_from_its_starting_place_Å": 0.08, "bader_charges_e": {"Ni36": 1.44, "O107": -1.23, "O109": -1.19, "O111": -1.26, "O113": -1.22, "sum over the ligands": -1.28}, "moments_muB": {"cell": 0.0, "Ni36": 1.71, "sizes on the other Ni": "1.71 to 1.75"}, "gap_eV": {"r²SCAN+rVV10": 1.61, "HSE06-D3(BJ)": 4.3}, "band_edges_from_the_vacuum_eV": {"r²SCAN+rVV10": {"highest_filled": -6.48, "lowest_empty": -4.86}, "HSE06-D3(BJ)": {"highest_filled": -8.03, "lowest_empty": -3.73}}, "dipole_e_Å": 0.42, "positions_Å": "Ni19 -1.21 0.99 13.87; Ni25 2.63 6.28 13.81; Ni27 0.10 8.09 13.80; Ni35 2.01 2.76 13.80; Ni36 -0.48 4.64 13.84; F79 -0.64 4.35 11.86; F82 -2.48 4.45 14.02; F89 1.50 4.68 13.53; F92 -1.10 6.52 13.49; O107 -0.02 2.64 14.28; C108 0.37 2.55 15.56; O109 1.56 2.70 15.80; H110 -0.40 2.37 16.31; O111 1.21 6.99 15.14; C112 0.63 6.20 15.98; O113 -0.13 5.26 15.71; H114 0.84 6.39 17.04"}, {"state": "HCOOH", "formula": "CH₂O₂", "bonded_neighbours_Å": {"H1": "O2 0.97"}, "bader_charges_e": {"H1": 0.59, "O4": -1.21}}, {"state": "HF", "formula": "HF", "bonded_neighbours_Å": {"H1": "F2 0.92"}, "bader_charges_e": {"H1": 0.72, "F2": -0.72}}, {"state": "the surface without its Ni atom and 2 F", "formula": "Ni₃₅F₇₀", "other_starts_relaxed_by_dft_lie_higher_by_eV": [0.14, 0.14, 0.57], "bonded_neighbours_Å": {"F78": "Ni16 1.91, Ni18 1.91", "F91": "Ni27 1.89, Ni30 1.90", "F88": "Ni25 1.89, Ni35 1.90", "F81": "Ni21 1.89, Ni30 1.90", "F95": "Ni19 1.89, Ni35 1.90", "Ni27": "F91 1.89, F98 1.91, F92 1.96, F89 2.01, F90 2.06", "Ni25": "F88 1.89, F97 1.91, F86 1.96, F89 2.01, F87 2.06", "Ni21": "F81 1.89, F96 1.91, F83 1.96, F80 2.01, F82 2.06"}, "moments_muB": {"cell": -2.0, "sizes on the other Ni": "1.72 to 1.76"}, "gap_eV": {"r²SCAN+rVV10": 1.38, "HSE06-D3(BJ)": 4.0}, "dipole_e_Å": 0.45, "positions_Å": "Ni21 -3.81 2.78 13.78; Ni25 2.66 6.13 13.78; Ni27 -0.04 8.06 13.78; F78 -0.59 4.43 11.79; F81 -2.70 4.29 13.97; F88 1.55 4.61 13.94; F91 -1.11 6.51 13.94; F95 -0.04 2.39 13.97"}, {"state": "Ni(HCOO)₂", "formula": "NiC₂H₂O₄", "other_starts_relaxed_by_dft_lie_higher_by_eV": [0.02, 0.13], "bonded_neighbours_Å": {"Ni1": "O4 1.97, O6 1.97, O8 2.01, O2 2.01, C7 2.30, C3 2.30"}, "bader_charges_e": {"Ni1": 1.25, "O2": -1.19, "O4": -1.2, "O6": -1.2, "O8": -1.19}, "moments_muB": {"molecule": 2.0, "Ni1": 1.67}, "homo_lumo_gap_eV": {"r²SCAN+rVV10": 2.6, "HSE06-D3(BJ)": 4.83}, "positions_Å": "Ni1 7.99 9.45 7.27; O2 7.41 10.30 9.00; C3 8.42 11.04 8.87; O4 9.16 10.92 7.85; H5 8.65 11.79 9.63; O6 6.83 8.15 6.36; C7 7.56 7.23 6.84; O8 8.56 7.54 7.54; H9 7.32 6.18 6.65"}, {"state": "NiF₂", "formula": "NiF₂", "bonded_neighbours_Å": {"Ni1": "F3 1.70, F2 1.70"}, "bader_charges_e": {"Ni1": 1.26, "F3": -0.63}, "moments_muB": {"molecule": 2.0, "Ni1": 1.64, "F2": 0.18, "F3": 0.18}}, {"state": "the surface without its Ni atom and 2 F, with its other metal atoms free to change sites", "formula": "Ni₃₅F₇₀", "other_starts_relaxed_by_dft_lie_higher_by_eV": [0.0], "bonded_neighbours_Å": {"Ni27": "F91 1.92, F78 1.94, F81 1.98, F99 1.99, F97 2.00", "F78": "Ni27 1.94, Ni16 2.00, Ni18 2.00", "F91": "Ni27 1.92, Ni30 1.92", "F81": "Ni30 1.97, Ni27 1.98, Ni21 2.00", "Ni35": "F74 1.94, F85 1.96, F99 1.96, F93 1.99, F97 1.99", "Ni19": "F95 1.92, F98 1.96, F80 2.02, F94 2.04, F64 2.05, F99 2.05", "Ni25": "F89 1.89, F88 1.92, F86 1.97, F87 2.02, F97 2.03", "F88": "Ni25 1.92, Ni23 1.96"}, "moments_muB": {"cell": -2.0, "sizes on the other Ni": "1.72 to 1.77"}, "gap_eV": {"r²SCAN+rVV10": 1.51, "HSE06-D3(BJ)": 4.19}, "dipole_e_Å": 0.5}]}, "run_times": ["r²SCAN+rVV10 relaxation in our DFT code, with the learned potential PET-MAD choosing the steps, 12 runs (105 to 114 atoms): 235 to 1,817 s each on 16 vCPUs (AMD EPYC, AMD EPYC 9755, Intel Xeon).", "r²SCAN+rVV10 single point in our DFT code, with a search for lower electronic states, 12 runs (105 to 114 atoms): 169 to 546 s each on 16 vCPUs (AMD EPYC, AMD EPYC 9755, Intel Xeon, Intel Xeon 6975P-C, Intel Xeon Platinum 8375C).", "search for low forms with the learned potential PET-MAD and D3(BJ), 8 runs (105 to 114 atoms): 1,444 to 3,221 s each on 16 vCPUs (AMD EPYC, Intel Xeon).", "rev-vdW-DF2 single point in our DFT code, with a search for lower electronic states, 5 runs (105 to 114 atoms): 124 to 200 s each on 16 vCPUs (AMD EPYC, AMD EPYC 9755, Intel Xeon).", "RPBE single point in our DFT code, with a search for lower electronic states, 5 runs (105 to 114 atoms): 60 to 189 s each on 16 vCPUs (AMD EPYC, AMD EPYC 9755, AMD EPYC 9R45, Intel Xeon).", "HSE06-D3(BJ) single point in our DFT code, with a search for lower electronic states, 2 runs (105 to 108 atoms): 355 to 1,352 s each on 16 vCPUs (AMD EPYC, Intel Xeon).", "ωB97M-V single point in our DFT code, with a search for lower electronic states, 2 runs (105 to 108 atoms): 1,122 to 6,798 s each on 16 vCPUs (AMD EPYC, Intel Xeon).", "anneals by molecular dynamics, and relaxations with a learned potential, and not DFT, 4 runs (105 to 114 atoms): 82 to 120 s each on one shared H100.", "HSE06-D3(BJ) single point in our DFT code, with a search for lower electronic states, 3 runs (105 to 114 atoms): 23 to 24 s each on one H100.", "ωB97M-V single point in our DFT code, with a search for lower electronic states, 3 runs (105 to 114 atoms): 45 to 50 s each on one H100.", "search for a molecule's low forms with the learned potential OrbMol-v2, 4 runs (2 to 9 atoms): 11 to 58 s each on 8 vCPUs (AMD EPYC).", "r²SCAN+rVV10 relaxation of a molecule in our DFT code, with the learned potential OrbMol-v2 choosing the steps, 6 runs (2 to 9 atoms): 12 to 173 s each on 16 vCPUs (AMD EPYC).", "r²SCAN+rVV10 single point of a molecule in our DFT code, with a search for lower electronic states, 4 runs (2 to 9 atoms): 32 to 228 s each on 8 vCPUs (AMD EPYC).", "rev-vdW-DF2 single point of a molecule in our DFT code, with a search for lower electronic states, 3 runs (2 to 5 atoms): 18 to 30 s each on 8 vCPUs (AMD EPYC).", "RPBE single point of a molecule in our DFT code, with a search for lower electronic states, 3 runs (2 to 5 atoms): 9 to 20 s each on 8 vCPUs (AMD EPYC).", "HSE06-D3(BJ) single point of a molecule in our DFT code, with a search for lower electronic states, 2 runs (2 to 5 atoms): 19 to 28 s each on 8 vCPUs (AMD EPYC).", "ωB97M-V single point of a molecule in our DFT code, with a search for lower electronic states, 2 runs (2 to 5 atoms): 66 to 72 s each on 8 vCPUs (AMD EPYC).", "r²SCAN+rVV10 single point of a molecule in our DFT code, with a search for lower electronic states, 2 runs (9 atoms): 51 to 85 s each on 16 vCPUs (AMD EPYC).", "rev-vdW-DF2 single point of a molecule in our DFT code, with a search for lower electronic states (9 atoms): 27 s on 16 vCPUs (AMD EPYC).", "RPBE single point of a molecule in our DFT code, with a search for lower electronic states (9 atoms): 17 s on 16 vCPUs (AMD EPYC).", "HSE06-D3(BJ) single point of a molecule in our DFT code, with a search for lower electronic states, 2 runs (3 to 9 atoms): 12 to 16 s each on one H200.", "ωB97M-V single point of a molecule in our DFT code, with a search for lower electronic states, 2 runs (3 to 9 atoms): 18 to 23 s each on one H200.", "r²SCAN+rVV10 single point of the bulk crystal in our DFT code, with a search for lower electronic states (6 atoms): 13 s on 16 vCPUs (Intel Xeon).", "rev-vdW-DF2 single point of the bulk crystal in our DFT code, with a search for lower electronic states (6 atoms): 5 s on 16 vCPUs (AMD EPYC).", "RPBE single point of the bulk crystal in our DFT code, with a search for lower electronic states (6 atoms): 11 s on 16 vCPUs (AMD EPYC).", "HSE06-D3(BJ) single point of the bulk crystal in our DFT code, with a search for lower electronic states (6 atoms): 12 s on one H100.", "ωB97M-V single point of the bulk crystal in our DFT code, with a search for lower electronic states (6 atoms): 13 s on one H100."]}